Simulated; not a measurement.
{"title": "On chlorinated monoclinic HfO₂(-111), with 9.2 Cl per nm², CF₃COOH hands one CF₃COO to one Hf atom, and leaves with one of the surface's halogen atoms", "sort": "barrier of a ligand exchange", "process": "A model of a step in thermal atomic layer etching. Materials and reagents are varied systematically, so this pair needn't be a known or workable etch.", "equation": "Cl* + CF₃COOH → CF₃COO* + HCl", "notation": "A star marks what is bound to the surface. Each gas is the one written molecule, though some would condense or form dimers, as those of Al and Ga do strongly.", "surface": "chlorinated monoclinic HfO₂(-111), with 9.2 Cl per nm². The reacting atom is one of the top Hf atoms, chosen for its bonds to Cl. It starts with 4 O and 3 Cl as neighbours, of which no Cl is terminal. Only paths that hand the ligand to that atom were searched.", "series": [{"series": "On chlorides, heavier halides and chlorinated surfaces, CF₃COOH hands one CF₃COO to a metal atom, and leaves with one of the surface's halogen atoms", "what_changes": "the surface", "here": "chlorinated monoclinic HfO₂(-111), with 9.2 Cl per nm²"}, {"series": "On chlorinated monoclinic HfO₂(-111), with 9.2 Cl per nm², HL hands one L to one Hf atom, and leaves with one of the surface's halogen atoms", "what_changes": "the ligand L", "here": "CF₃COO"}], "method": {"slab": "The slab was cut from the bulk crystal, with 3 trilayers, of which the lowest is held. Some of the top layer's O were each exchanged for two Cl, at places that were sought with the learned potential PET-MAD and ranked in r²SCAN+rVV10. Its back has the same ending, which is held too. For this record DFT relaxed all but the 42 held atoms of the slab's 120 (Hf₃₆O₆₀Cl₂₄), in a periodic cell of 11.87 by 12.09 Å at 114° (1.31 nm²) that is 30 Å high.", "dft": "Plane-wave PAW DFT, with a cutoff of 570 eV (around which the plane waves fade out), the Γ point alone, Gaussian smearing of 0.02 eV and a dipole correction. Each gas is one molecule in a box, at the same cutoff. Structures were converged on r²SCAN+rVV10's own forces, to 0.03 eV/Å unless a doubt says otherwise, by our optimiser, in which a learned potential only chooses the next point. Each energy is then a single point with a search for lower electronic states, magnetic ones included. The values in HSE06-D3(BJ), rev-vdW-DF2, RPBE and ωB97M-V are such single points on r²SCAN+rVV10's structures, and not those methods' own minima or saddles. RPBE has no dispersion term, so can put a state that dispersion binds, as it does a large adsorbed molecule, far too high.", "search": "Paths were searched with the potential PET-MAD (PET-MAD-S 1.6, learned from r²SCAN without spin), with D3(BJ) added. From 32 choices of reacting atoms it relaxed 240 poses with the bonds half made, tried to climb from 48 of them to saddles, and drove the bonds from 30 other starts, and found 34 paths, repeats included. The choices were of these sorts: H goes to a bridging Cl of the same Hf atom; H goes to a terminal Cl that isn't bonded to that Hf atom; H goes to a bridging Cl that isn't bonded to that Hf atom. 3 of the lowest paths were then tried in the DFT run that was kept. The record gives one that runs downhill from the gas if there is one, and otherwise the lowest, preferring those without side reactions. Each saddle has a negative curvature in DFT, and was followed down on both sides. A lower path, or another reaction altogether, may exist. Any barrier between the gas and the path's start wasn't searched for in DFT. Where a path's products lie above its saddle, it was ranked mostly by their energy in the potential. The potential also searched for deeper bound states, from about 30 starts in which the ligand had already passed. By the potential, none was deep enough for its rise to the products to exceed the path's largest.", "zero_point_terms": "They are harmonic, from the vibrations of 11 atoms at and around the reacting bonds, with all the others held.", "warnings": "The optimiser's points go through the program's interface for dynamics, which can warn of a trajectory's energy whenever the search jumps to an unrelated structure. A real change of electronic state at a given structure shows against its single point, and is then listed as a doubt."}, "known_errors": ["This sort missed our check against the temperatures at which chlorosilanes begin to exchange Cl for F on fluoride powders, which tests only an order. Over 14 cases, the path's highest point over the free reagent in r²SCAN+rVV10 put 16 of 22 like pairs (73%) in the measured order, where the mark was 75% and chance gives 50%. No other reagent or sort of surface was tested. Si(CH₃)₄, which doesn't react, lay above SiCl₄ on 5 of the 5 fluorides that have both values, where the mark was 5 of 6. No single step's measured barrier was found.", "A search with twice the effort and another seed led DFT to a highest saddle or a product over 0.1 eV lower in 8 of 28 repeated cases (by up to 1.19 eV), and to another sort of outcome in 3. On bare oxides alone, it found a lower one in 4 of 7. A finer k-mesh changed 14 cases' energies by 0.003 eV on average (0.4% of their mean size), and by at most 0.01.", "Molecules and crystals passed our check of the changes between like cases, against measured or tabulated enthalpies, which include the vibrations that these energies lack. r²SCAN+rVV10's mean errors, with their shares of the enthalpies' mean size, were 0.17 eV (5%) for 19 sublimations of halides, 0.10 eV (9%) for 13 gaseous dimers and adducts, 0.31 eV (33%) for 9 gas reactions that each exchange two to four F for Cl (half of it from InF₃ alone) and 0.33 eV (35%) for 4 reactions that form gaseous acetylacetonates. In the first two groups its values mostly lie above the enthalpies. On r²SCAN+rVV10's structures the four shares were 4, 8, 50 and 52% in HSE06-D3(BJ); 11, 10, 39 and 46% in rev-vdW-DF2; 43, 42, 41 and 53% in RPBE; 4, 5, 35 and 24% in ωB97M-V.", "Energies are electronic ones, extrapolated to no smearing, with no zero-point, thermal or entropy terms and no spin–orbit coupling. They hold for this slab and coverage, and the slab's size wasn't varied for this case."], "doubts": ["Its Cl are crowded, as close as about 3 Å, so taking one off also releases strain.", "Some of these results are doubtful; see the notes after them."], "reacting_bonds": {"site_and_mechanism": "H goes to a bridging Cl of the same Hf atom", "bonds_to_form": ["O128–Hf107", "H121–Cl116"], "bonds_to_break": ["H121–O122"], "bonds_free_to_break_or_stay": ["Cl116–Hf95", "Cl116–Hf107"]}, "outcome": "One saddle was found on the path.", "values": [{"quantity": "barrier", "definition": "The energy of the saddle less that of the adsorbed complex. The path itself starts 0.07 eV above the latter, and no barrier between those two was calculated.", "eV": {"HSE06-D3(BJ)": 1.55, "rev-vdW-DF2": 1.33, "RPBE": 1.52, "ωB97M-V": 1.63}, "zero_point_term_to_add_eV": {"r²SCAN+rVV10": -0.12}}, {"quantity": "saddle's energy from the gas", "definition": "The energy of the saddle less that of the reactants apart. It's negative where the saddle lies below the gas's level.", "eV": {"HSE06-D3(BJ)": 1.02, "RPBE": 1.57, "ωB97M-V": 1.08}, "zero_point_term_to_add_eV": {"r²SCAN+rVV10": -0.1}}, {"quantity": "reverse barrier", "definition": "The energy of the saddle less that of the path's end.", "eV": {"HSE06-D3(BJ)": 1.04, "rev-vdW-DF2": 0.95, "RPBE": 0.77, "ωB97M-V": 1.34}, "zero_point_term_to_add_eV": {"r²SCAN+rVV10": 0.0}}, {"quantity": "largest rise", "definition": "Each method's own largest rise from one state to a later one, between the reactants and the products, among the states that it calculated. In r²SCAN+rVV10 it's from the adsorbed complex to the saddle.", "eV": {"HSE06-D3(BJ)": 1.55, "rev-vdW-DF2": 1.33, "RPBE": 1.57, "ωB97M-V": 1.63}, "zero_point_term_to_add_eV": {"r²SCAN+rVV10": -0.12}}, {"quantity": "adsorption energy", "definition": "The energy of the adsorbed complex less that of the reactants apart. It's negative where the gas binds, before it reacts. Only places near the reacting sites were searched.", "eV": {"r²SCAN+rVV10": -0.53, "HSE06-D3(BJ)": -0.53, "rev-vdW-DF2": -0.46, "RPBE": 0.05, "ωB97M-V": -0.54}, "agreement": "The slab's 4 methods with dispersion agree on the sign, and span 0.08 eV, or 15% of r²SCAN+rVV10's value. RPBE, without dispersion, has the opposite sign to r²SCAN+rVV10.", "zero_point_term_to_add_eV": {"r²SCAN+rVV10": 0.02}}, {"quantity": "reaction energy", "definition": "The energy of the products apart less that of the reactants apart. It's negative where the step releases energy. The surface after was relaxed from this path's end, and may not be in its lowest form.", "eV": {"r²SCAN+rVV10": 0.07, "HSE06-D3(BJ)": 0.3, "rev-vdW-DF2": 0.18, "RPBE": 0.78, "ωB97M-V": 0.05}, "agreement": "The slab's 4 methods with dispersion agree on the sign, and span 0.25 eV. RPBE, without dispersion, has the same sign as r²SCAN+rVV10.", "zero_point_term_to_add_eV": {"r²SCAN+rVV10": -0.14}}, {"quantity": "reaction energy before anything leaves", "definition": "The energy of the path's end less that of the reactants apart.", "eV": {"r²SCAN+rVV10": -0.22, "HSE06-D3(BJ)": -0.02, "rev-vdW-DF2": -0.09, "RPBE": 0.8, "ωB97M-V": -0.26}, "agreement": "The slab's 4 methods with dispersion agree on the sign, and span 0.24 eV, or 109% of r²SCAN+rVV10's value. RPBE, without dispersion, has the opposite sign to r²SCAN+rVV10.", "zero_point_term_to_add_eV": {"r²SCAN+rVV10": -0.1}}, {"quantity": "desorption energy of what leaves", "definition": "The energy of the products apart less that of the path's end. It includes the surface's relaxation afterwards, and no barrier to it was searched for.", "eV": {"r²SCAN+rVV10": 0.29, "HSE06-D3(BJ)": 0.32, "rev-vdW-DF2": 0.26, "RPBE": -0.02, "ωB97M-V": 0.3}, "agreement": "The slab's 4 methods with dispersion agree on the sign, and span 0.06 eV, or 21% of r²SCAN+rVV10's value.", "zero_point_term_to_add_eV": {"r²SCAN+rVV10": -0.04}}, {"quantity": "reaction energy once the surface has settled", "definition": "The same equation's energy, with the surface after in the lowest form that a separate search found for the ligand on that atom. It was relaxed by DFT, at a cutoff of 570 eV throughout, and no path to it was calculated. This record's doubts don't cover that form.", "eV": {"r²SCAN+rVV10": -0.49, "rev-vdW-DF2": -0.36, "RPBE": 0.19, "HSE06-D3(BJ)": -0.26, "ωB97M-V": -0.52}, "agreement": "The slab's 4 methods with dispersion agree on the sign, and span 0.26 eV, or 53% of r²SCAN+rVV10's value. RPBE, without dispersion, has the opposite sign to r²SCAN+rVV10."}], "rate_constants": {"about": "log₁₀ of rates in s⁻¹ over one saddle at one site, by harmonic transition-state theory. Each takes its method's energies, and r²SCAN+rVV10's quantum vibrations of the atoms that the zero-point terms cover, with those under 50 cm⁻¹ raised to that. The spread is that of the methods with dispersion. It isn't the whole error, since tunnelling, other paths, anharmonic motion and the other atoms' entropy are left out. None is given where a barrier is too low for the theory, or from a molecule that the method binds by under 3kT. They haven't been checked against measurements, and aren't rates of growth or etching.", "tables": [{"of": "From the gas over the saddle. It's for a free site and an ideal gas at 1 Torr, and holds while adsorbed molecules mostly desorb again. None is given where they would mostly fill the site.", "rates": [{"celsius": 150, "log10_per_second": {"r²SCAN+rVV10": -9.7, "HSE06-D3(BJ)": -11.5, "rev-vdW-DF2": -9.7, "RPBE": -18.1, "ωB97M-V": -12.3}, "spread_in_decades": 2.6}, {"celsius": 250, "log10_per_second": {"r²SCAN+rVV10": -7.8, "HSE06-D3(BJ)": -9.3, "rev-vdW-DF2": -7.8, "RPBE": -14.6, "ωB97M-V": -9.9}, "spread_in_decades": 2.1}, {"celsius": 350, "log10_per_second": {"r²SCAN+rVV10": -6.6, "HSE06-D3(BJ)": -7.8, "rev-vdW-DF2": -6.6, "RPBE": -12.3, "ωB97M-V": -8.3}, "spread_in_decades": 1.7}]}, {"of": "From the adsorbed complex over the saddle. The molecule can desorb instead, so this doesn't rank gases by how readily they react.", "rates": [{"celsius": 150, "log10_per_second": {"r²SCAN+rVV10": -3.6, "HSE06-D3(BJ)": -5.4, "rev-vdW-DF2": -2.7, "RPBE": null, "ωB97M-V": -6.3}, "spread_in_decades": 3.6}, {"celsius": 250, "log10_per_second": {"r²SCAN+rVV10": -0.7, "HSE06-D3(BJ)": -2.1, "rev-vdW-DF2": 0.0, "RPBE": null, "ωB97M-V": -2.9}, "spread_in_decades": 2.9}, {"celsius": 350, "log10_per_second": {"r²SCAN+rVV10": 1.3, "HSE06-D3(BJ)": 0.1, "rev-vdW-DF2": 1.9, "RPBE": null, "ωB97M-V": -0.6}, "spread_in_decades": 2.5}]}, {"of": "Backwards from the path's end over the saddle. The molecule can desorb instead, so this doesn't rank gases by how readily they react.", "rates": [{"celsius": 150, "log10_per_second": {"r²SCAN+rVV10": -1.6, "HSE06-D3(BJ)": -0.9, "rev-vdW-DF2": 0.1, "RPBE": null, "ωB97M-V": -4.5}, "spread_in_decades": 4.6}, {"celsius": 250, "log10_per_second": {"r²SCAN+rVV10": 0.8, "HSE06-D3(BJ)": 1.3, "rev-vdW-DF2": 2.2, "RPBE": null, "ωB97M-V": -1.6}, "spread_in_decades": 3.8}, {"celsius": 350, "log10_per_second": {"r²SCAN+rVV10": 2.4, "HSE06-D3(BJ)": 2.9, "rev-vdW-DF2": 3.6, "RPBE": null, "ωB97M-V": 0.4}, "spread_in_decades": 3.2}]}]}, "notes": ["Where two minima follow each other on the path, the saddle between them wasn't located. They can differ in conformation or in bonding.", "The first search's path had its top at +1.81 eV from the reactants apart in r²SCAN+rVV10, and a saddle at which none of the step's bonds was clearly changing. So the search was repeated from another seed. This record gives the second path. The first's reaction energy is +0.47 eV."], "states": {"about": "All of these are r²SCAN+rVV10's, unless a key names another method. An atom's number is its place in the cell, and a bonded neighbour is any atom within about 1.3 times the sum of the covalent radii, which at a saddle can be a mere contact. Energies count from the surface before the step, with any arriving gas far away. An imaginary wavenumber is from DFT's curvature along a direction that the optimiser's model gave, so its size is a lower limit. Stiff vibrations are the harmonic ones above 1300 cm⁻¹, of the atoms around the reacting bonds alone. A slab's gap and edges are those of the whole thin slab at its k-points, surface states and underside included, so they aren't the material's own. Where a molecule has no bound empty level, its LUMO is a state of its box. The dipole is the whole cell's, and is positive where its positive end is on top.", "in_order": [{"state": "the surface before the step", "is": "a minimum", "lengths_Å": {"Cl116–Hf95": 2.7, "Cl116–Hf107": 2.56}, "bonded_neighbours_Å": {"Hf95": "O97 2.04, O86 2.08, O84 2.09, O74 2.12, O92 2.13, Cl110 2.50, Cl116 2.70", "Hf107": "O80 2.01, O97 2.02, O104 2.02, O84 2.18, Cl116 2.56, Cl114 2.56, Cl109 2.68", "Cl116": "Hf107 2.56, Hf95 2.70"}, "bader_charges_e": {"Hf95": 2.64, "Hf107": 2.63, "Cl116": -0.66}, "gap_eV": {"r²SCAN+rVV10": 3.65, "HSE06-D3(BJ)": 4.64}, "band_edges_from_the_vacuum_eV": {"r²SCAN+rVV10": {"highest_filled": -7.85, "lowest_empty": -4.2}, "HSE06-D3(BJ)": {"highest_filled": -8.45, "lowest_empty": -3.81}}, "dipole_e_Å": -0.02}, {"state": "the arriving gas", "is": "a molecule of C₂HO₂F₃", "lengths_Å": {"H121–O122": 0.97}, "stiff_vibrations_per_cm": [1405, 1850, 3724], "bonded_neighbours_Å": {"H121": "O122 0.97", "O122": "H121 0.97, C123 1.34", "O128": "C123 1.19"}, "bader_charges_e": {"H121": 0.61, "O122": -1.14, "O128": -1.18}, "homo_lumo_gap_eV": {"r²SCAN+rVV10": 5.75, "HSE06-D3(BJ)": 7.22}}, {"state": "the adsorbed complex", "is": "a minimum off the path, the lowest that was found with the gas whole, which may lie at another site", "energy_eV": -0.53, "lengths_Å": {"H121–O122": 0.99, "H121–Cl120": 2.16, "O128–Cl109": 3.05}, "stiff_vibrations_per_cm": [1438, 1809, 3379], "bonded_neighbours_Å": {"Cl109": "Hf94 2.48, Hf107 2.68, Hf101 2.71", "Cl120": "Hf101 2.48", "H121": "O122 0.99", "O122": "H121 0.99, C123 1.32", "O128": "C123 1.20"}, "bader_charges_e": {"Cl109": -0.66, "Cl120": -0.69, "H121": 0.62, "O122": -1.17, "O128": -1.21, "sum over the atoms from the gas": -0.04}, "gap_eV": {"r²SCAN+rVV10": 3.54, "HSE06-D3(BJ)": 4.61}, "dipole_e_Å": -0.21}, {"state": "the path's start", "is": "a minimum", "energy_eV": -0.46, "lengths_Å": {"O128–Hf107": 3.53, "H121–Cl116": 3.06, "H121–O122": 0.98, "Cl116–Hf95": 2.65, "Cl116–Hf107": 2.58}}, {"state": "intermediate 1", "is": "a minimum", "energy_eV": -0.46, "lengths_Å": {"O128–Hf107": 2.42, "H121–Cl116": 3.08, "H121–O122": 1.0, "Cl116–Hf95": 2.56, "Cl116–Hf107": 2.66}}, {"state": "the saddle", "is": "a saddle", "lengths_Å": {"O128–Hf107": 2.1, "H121–Cl116": 1.45, "H121–O122": 1.3, "Cl116–Hf95": 3.67, "Cl116–Hf107": 4.13}, "angles_deg": {"Cl116–Hf107–O128": 45, "O122–H121–Cl116": 162, "Hf95–Cl116–H121": 109, "Hf107–Cl116–H121": 73}, "imaginary_wavenumber_per_cm": 83, "stiff_vibrations_per_cm": [1468, 1759], "bonded_neighbours_Å": {"Hf95": "O97 2.03, O84 2.05, O74 2.05, O86 2.07, O92 2.08, Cl110 2.47", "Hf107": "O97 2.00, O104 2.02, O80 2.07, O128 2.10, O84 2.30, Cl114 2.61, Cl109 2.66", "Cl116": "H121 1.45", "H121": "Cl116 1.45", "O122": "C123 1.23", "O128": "C123 1.27, Hf107 2.10"}, "bader_charges_e": {"Hf95": 2.64, "Hf107": 2.69, "Cl116": -0.58, "H121": 0.51, "O122": -1.15, "O128": -1.28}, "gap_eV": {"r²SCAN+rVV10": 3.19, "HSE06-D3(BJ)": 4.17}, "dipole_e_Å": -0.32}, {"state": "the path's end", "is": "a minimum", "energy_eV": -0.22, "lengths_Å": {"O128–Hf107": 2.3, "H121–Cl116": 1.29, "H121–O122": 2.2, "Cl116–Hf95": 5.75, "Cl116–Hf107": 7.45}, "stiff_vibrations_per_cm": [1351, 1804, 2892], "bonded_neighbours_Å": {"Hf95": "O97 2.04, O86 2.09, O84 2.09, O74 2.11, O92 2.13, O128 2.28, Cl110 2.47", "Hf107": "O97 2.01, O80 2.02, O104 2.03, O84 2.19, O128 2.30, Cl114 2.57, Cl109 2.68", "Cl116": "H121 1.29", "H121": "Cl116 1.29", "O122": "C123 1.20", "O128": "C123 1.32, Hf95 2.28, Hf107 2.30"}, "bader_charges_e": {"Hf95": 2.67, "Hf107": 2.68, "Cl116": -0.33, "H121": 0.34, "O122": -1.19, "O128": -1.3}, "gap_eV": {"r²SCAN+rVV10": 3.58, "HSE06-D3(BJ)": 4.57}, "dipole_e_Å": -0.15, "other_bonds_since_the_reactants": "Hf95–O128 formed"}, {"state": "the surface after the step", "is": "a minimum", "lengths_Å": {"O128–Hf107": 2.28}, "stiff_vibrations_per_cm": [1343, 1822], "bonded_neighbours_Å": {"Hf95": "O97 2.05, O86 2.09, O84 2.10, O74 2.12, O92 2.12, O128 2.27, Cl110 2.48", "Hf107": "O97 2.01, O104 2.03, O80 2.03, O84 2.20, O128 2.28, Cl114 2.57, Cl109 2.68", "O122": "C123 1.19", "O128": "C123 1.33, Hf95 2.27, Hf107 2.28"}, "bader_charges_e": {"Hf95": 2.67, "Hf107": 2.68, "O122": -1.16, "O128": -1.3}, "gap_eV": {"r²SCAN+rVV10": 3.61, "HSE06-D3(BJ)": 4.59}, "band_edges_from_the_vacuum_eV": {"r²SCAN+rVV10": {"highest_filled": -7.89, "lowest_empty": -4.28}, "HSE06-D3(BJ)": {"highest_filled": -8.5, "lowest_empty": -3.9}}, "dipole_e_Å": -0.08, "other_bonds_since_the_reactants": "Hf95–O128 formed"}, {"state": "the leaving gas", "is": "a molecule of HCl", "lengths_Å": {"H121–Cl116": 1.28}, "stiff_vibrations_per_cm": [2969], "bonded_neighbours_Å": {"Cl116": "H121 1.28", "H121": "Cl116 1.28"}, "bader_charges_e": {"Cl116": -0.29, "H121": 0.29}, "homo_lumo_gap_eV": {"r²SCAN+rVV10": 7.77, "HSE06-D3(BJ)": 8.29}}]}, "structures": {"about": "Positions in Å of the reacting groups and the atoms that hold them, with the vacuum along +z. The minima and saddles are r²SCAN+rVV10's. The slab is periodic in its plane, so two bonded atoms may be printed a cell apart.", "the path's start": "O74 1.63 5.59 12.51; O80 6.13 6.58 13.65; O84 3.25 7.26 13.75; O86 2.38 3.68 14.14; O92 0.86 7.42 14.49; Hf95 2.12 5.70 14.56; O97 4.11 5.30 14.85; O104 4.13 8.98 15.12; Hf107 4.92 7.12 15.17; Cl109 6.66 8.83 16.26; Cl110 0.37 5.14 16.25; Cl114 6.63 5.84 16.59; Cl116 2.91 6.94 16.77; H121 4.50 5.30 18.81; O122 4.71 5.65 19.70; C123 5.12 6.90 19.63; C124 5.48 7.41 21.05; F125 4.46 7.21 21.90; F126 5.76 8.71 21.02; F127 6.55 6.75 21.51; O128 5.25 7.59 18.66", "the saddle": "O74 1.62 5.59 12.48; O80 6.07 6.51 13.73; O84 3.24 7.24 13.79; O86 2.43 3.71 14.13; O92 0.87 7.42 14.57; Hf95 2.05 5.72 14.49; O97 3.90 5.41 15.29; O104 4.06 8.94 15.25; Hf107 4.93 7.11 15.35; Cl109 6.72 8.88 16.21; Cl110 0.35 5.05 16.14; Cl114 6.84 5.82 16.59; Cl116 1.75 6.84 17.97; H121 2.93 6.41 18.70; O122 4.06 6.43 19.35; C123 4.81 7.13 18.66; C124 5.96 7.85 19.43; F125 5.93 7.54 20.71; F126 5.80 9.17 19.30; F127 7.16 7.53 18.94; O128 4.67 7.36 17.42", "the path's end": "O74 1.64 5.60 12.51; O80 6.12 6.60 13.67; O84 3.26 7.28 13.75; O86 2.38 3.68 14.13; O92 0.87 7.43 14.51; Hf95 2.13 5.71 14.55; O97 4.12 5.30 14.81; O104 4.08 8.97 15.23; Hf107 4.89 7.11 15.20; Cl109 6.69 8.82 16.21; Cl110 0.37 5.11 16.17; Cl114 6.61 5.82 16.61; Cl116 -0.63 4.46 19.44; H121 -0.08 5.58 19.12; O122 1.50 6.74 18.12; C123 2.59 6.93 17.65; C124 3.71 7.40 18.60; F125 4.06 6.43 19.43; F126 3.34 8.46 19.29; F127 4.82 7.74 17.87; O128 2.95 6.80 16.39"}, "notes_on_the_results": {"doubts": ["Another proposed path, which might be lower, came to nothing in DFT. The path has a hump, at which no saddle was found.", "The highest saddle lies 1.0 eV above the top of the potential's best path. Either the potential is that far off here, or DFT has lost a lower route.", "The potential also found a route to the products apart with no saddle, whose top it puts at -0.1 eV, so the gas may be able to leave without crossing this one.", "This path leaves the surface 0.56 eV above its lowest form, so its reaction energy, and any rise to its products, overstate what the exchange has to cost."]}, "run_times": ["search for a molecule's low forms with the learned potential OrbMol-v2, 2 runs (2 to 8 atoms): 9 to 22 s each on 8 vCPUs (AMD EPYC).", "search for the step's paths with the learned potential PET-MAD and D3(BJ), 2 runs (128 atoms): 3,747 to 6,753 s each on 16 vCPUs (AMD EPYC, Intel Xeon).", "r²SCAN+rVV10 relaxation, with the learned potential PET-MAD choosing the steps, 12 runs (120 to 128 atoms): 49 to 265 s each on 16 vCPUs (AMD EPYC, Intel Xeon).", "r²SCAN+rVV10 single point, with a search for lower electronic states, 19 runs (120 to 128 atoms): 130 to 584 s each on 16 vCPUs (AMD EPYC, AMD EPYC 9755, Intel Xeon, Intel Xeon 6975P-C).", "r²SCAN+rVV10 relaxation of a molecule in the DFT code, with the learned potential PET-MAD choosing the steps, 4 runs (2 to 8 atoms): 12 to 24 s each on 8 vCPUs (AMD EPYC).", "r²SCAN+rVV10 single point of a molecule in the DFT code, with a search for lower electronic states, 6 runs (2 to 8 atoms): 19 to 38 s each on 8 vCPUs (AMD EPYC, Intel Xeon).", "r²SCAN+rVV10 search for saddles and their ends in the DFT code, with the learned potential PET-MAD choosing the steps, 2 runs (128 atoms): 10,295 to 12,677 s each on 16 vCPUs (AMD EPYC).", "rev-vdW-DF2 single point of a molecule in the DFT code, with a search for lower electronic states, 5 runs (2 to 8 atoms): 11 to 27 s each on 8 vCPUs (AMD EPYC, Intel Xeon).", "RPBE single point of a molecule in the DFT code, with a search for lower electronic states, 5 runs (2 to 8 atoms): 6 to 14 s each on 8 vCPUs (AMD EPYC).", "HSE06-D3(BJ) single point of a molecule in the DFT code, with a search for lower electronic states, 4 runs (2 to 8 atoms): 16 to 32 s each on 8 vCPUs (AMD EPYC, Intel Xeon).", "ωB97M-V single point of a molecule in the DFT code, with a search for lower electronic states, 4 runs (2 to 8 atoms): 38 to 66 s each on 8 vCPUs (AMD EPYC, Intel Xeon).", "rev-vdW-DF2 single point, with a search for lower electronic states, 2 runs (120 to 126 atoms): 73 to 149 s each on 16 vCPUs (AMD EPYC, AMD EPYC 9755).", "RPBE single point, with a search for lower electronic states, 2 runs (120 to 126 atoms): 57 to 115 s each on 16 vCPUs (AMD EPYC, AMD EPYC 9755).", "HSE06-D3(BJ) single point, with a search for lower electronic states (120 atoms): 20 s on one H200.", "ωB97M-V single point, with a search for lower electronic states (120 atoms): 72 s on one H200.", "rev-vdW-DF2 single points on 4 structures in the DFT code, with a search for lower electronic states, 2 runs (128 atoms): 508 to 1,235 s each on 16 vCPUs (Intel Xeon).", "RPBE single points on 4 structures in the DFT code, with a search for lower electronic states, 2 runs (128 atoms): 335 to 551 s each on 16 vCPUs (AMD EPYC, Intel Xeon).", "HSE06-D3(BJ) single points on 4 structures in the DFT code, with a search for lower electronic states, 2 runs (128 atoms): 118 to 136 s each on one H100.", "ωB97M-V single points on 4 structures in the DFT code, with a search for lower electronic states, 2 runs (128 atoms): 336 to 350 s each on one H100.", "r²SCAN+rVV10 force constants by finite differences in the DFT code, 10 runs (120 to 128 atoms): 350 to 2,831 s each on 16 vCPUs (AMD EPYC, Intel Xeon).", "r²SCAN+rVV10 force constants by finite differences in the DFT code, 3 runs (2 to 8 atoms): 21 to 210 s each on 8 vCPUs (AMD EPYC).", "search for bound states with the learned potential PET-MAD and D3(BJ) (128 atoms): 235 s on 16 vCPUs (Intel Xeon).", "search for low forms with the learned potential PET-MAD and D3(BJ) (126 atoms): 1,620 s on 16 vCPUs (AMD EPYC).", "HSE06-D3(BJ) single point, with a search for lower electronic states (126 atoms): 25 s on one H100.", "ωB97M-V single point, with a search for lower electronic states (126 atoms): 86 s on one H100.", "r²SCAN+rVV10 relaxation of a molecule in the DFT code, with the learned potential OrbMol-v2 choosing the steps, 2 runs (2 to 8 atoms): 13 to 20 s each on 16 vCPUs (AMD EPYC).", "HSE06-D3(BJ) single point of a molecule in the DFT code, with a search for lower electronic states (8 atoms): 15 s on one H200.", "ωB97M-V single point of a molecule in the DFT code, with a search for lower electronic states (8 atoms): 19 s on one H200."]}